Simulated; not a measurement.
{"step": "Zn–O + H₂O → Zn–OH + H–O", "site": "one of the stack's own Zn–O bonds", "place": "0.4 Å into the amorphous HfO₂ from interface 1, amorphous InGaZnO₄ under amorphous HfO₂", "stack": "amorphous HfO₂ on amorphous InGaZnO₄", "series": ["the reactions of one bond (at Zn41–O84, one of the stack's own Zn–O bonds) in a stack of amorphous HfO₂ on amorphous InGaZnO₄, by the reagent"], "model": "The clean cell has 260 atoms and is 11.0 × 11.0 Å in the plane. It repeats 14 Å of amorphous InGaZnO₄ and 12 Å of amorphous HfO₂, with no vacuum. The periodic stack has 14 Å of amorphous InGaZnO₄ and 12 Å of amorphous HfO₂, with two abrupt interfaces and no hydrogen. Both glasses were melted and quenched together, with walls to keep their cations from mixing, on the learned potential NEP89, and then annealed on the learned potential PET-MAD, while a restraint kept the layers from polarising along the normal. This one was chosen from 8 that r²SCAN relaxed, by their energies, gaps, built-in fields and odd coordinations. r²SCAN aged it by keeping whichever of 280 local disturbances lowered it, and relaxed its atoms and its period at a fixed area. It is one model of many possible local structures.", "method": "Plane-wave PAW DFT in our DFT code, with waves that fade out about a cutoff of 510 eV and end at 561, the one k-point (¼, ¼, ¼) and 0.01 eV of Gaussian smearing. A model of springs sketched routes for this step, with its possible partners and the sides from which they meet. A learned potential followed those, and proposed 2 routes. The meta-GGA r²SCAN took a single point at each one's top, and relaxed the ends of each, with all atoms free in a fixed lattice. It ran a climbing-image nudged elastic band of five inner images on 2 of them, and the one with about the lowest top is given, with a preference for the named bonds and for low ends. The screened hybrid HSE06 then relaxed that route's ends and band again. The values in the double range-separated hybrid HISS are single points on HSE06's structures. The values in r²SCAN+rVV10 and the GGA RPBE are single points on r²SCAN's structures. The periodic images of each stage's fitted dipole are removed by this study's own model of layered dielectrics. Every functional's start, top and end were solved with a search for lower electronic states. This is one step at one site of one model, and another mechanism can be lower. The energies have no vibrations, tunnelling or temperature.", "known_errors": "Against 10 measured activation energies of H₂'s reaction with dangling bonds and of the H's loss, with zero-point terms, HSE06 was 0.35 eV off on average (16% of their size). That missed our marks, but beat predicting no change between like cases. The others' mean misses were: HISS 0.36 eV (17%), r²SCAN 0.39 eV (18%). At the Si and Ge of a channel, its barriers counted from H₂ in the gas were on average 0.33 eV too low (21%), and its energies to free an H atom 0.48 eV too high (18%). Some of the measured barriers count from H₂ dissolved in the oxide, which could move that first error by 0.1 eV (6%) either way. Those are all in Si, SiGe, SiC or SiO₂, and no other material's, passivant's or step's energy was checked. In 162 cases drawn at random, a wider search from another seed found a top over 0.1 eV lower in r²SCAN for 11, by up to 1.05 eV (65% of its barrier). In 124 cases, VASP's r²SCAN barrier on the same structures differed by 0.01 eV on average (0.9%).", "notes": ["The two paths differ in whether Zn41–O191 and In33–O261 change, so some of the functionals' spread may come from that."], "conventions": "The reaction energy is the end's less the start's. Each is this route's own local minimum, with the reactants or the products side by side, and their lowest form can lie well under it. Atoms keep their numbers in the clean stack, but for added ones and the site's own H, which follow those, and z runs across the layers. Each near atom is given in one periodic image, so a bond may cross the cell's edge. An IAO charge is an atom's charge in our DFT code's intrinsic atomic orbitals.", "bonds_in_HSE06": {"broken": ["Hf161–O213", "Hf177–O239", "O261–H263"], "formed": ["Zn41–O261", "Zn55–O82", "O84–H263", "Hf146–O239"]}, "barrier_eV": {"HSE06": 1.42, "HISS": 1.56, "r²SCAN": 1.38, "r²SCAN+rVV10": 1.35, "RPBE": 1.15}, "reverse_barrier_eV": {"HSE06": 1.65, "HISS": 1.88, "r²SCAN": 1.52, "r²SCAN+rVV10": 1.49, "RPBE": 1.19}, "reaction_energy_eV": {"HSE06": -0.23, "HISS": -0.32, "r²SCAN": -0.15, "r²SCAN+rVV10": -0.14, "RPBE": -0.03}, "eV over the neutral site alone and H₂O in the gas": {"start": {"HSE06": -0.39, "HISS": -0.63, "r²SCAN": -0.61, "r²SCAN+rVV10": -0.87, "RPBE": 0.69}, "top": {"HSE06": 1.03, "HISS": 0.93, "r²SCAN": 0.77, "r²SCAN+rVV10": 0.48, "RPBE": 1.84}, "end": {"HSE06": -0.62, "HISS": -0.95, "r²SCAN": -0.75, "r²SCAN+rVV10": -1.01, "RPBE": 0.65}}, "agreement_of_the_functionals": {"spread_of_the_barrier": "0.41 eV, or 29% of HSE06's barrier", "all_give_the_reaction_energy_one_sign": true}, "paths": {"HSE06": {"distance_along_it_angstrom": [0.0, 1.17, 2.6, 4.0, 5.1, 6.39, 7.56], "uncorrected_energy_eV": [0.0, 0.02, 0.41, 1.41, 0.56, -0.06, -0.23], "lengths_angstrom": {"Zn41–O84": [2.0, 1.95, 2.02, 2.16, 2.22, 2.1, 2.12], "Zn41–O261": [3.41, 3.32, 2.86, 2.63, 2.53, 2.07, 2.17], "Zn55–O82": [3.15, 3.03, 2.88, 3.12, 3.21, 2.75, 2.15], "O84–H263": [3.25, 3.31, 2.59, 1.3, 0.97, 1.02, 1.02], "Hf146–O239": [3.11, 2.23, 2.31, 2.21, 2.11, 2.12, 2.12], "Hf161–O213": [2.56, 2.75, 2.74, 2.6, 2.57, 2.68, 3.23], "Hf177–O239": [2.25, 2.98, 2.92, 2.91, 2.86, 2.83, 2.85], "O261–H263": [0.99, 0.99, 0.96, 1.22, 2.23, 3.15, 3.62]}}, "r²SCAN": {"distance_along_it_angstrom": [0.0, 0.96, 1.94, 2.91, 4.24, 5.5, 6.9], "uncorrected_energy_eV": [0.0, 0.15, 0.53, 1.37, 0.56, 0.02, -0.14], "lengths_angstrom": {"In33–O261": [3.08, 3.19, 3.48, 3.77, 3.58, 3.32, 2.49], "Zn41–O84": [2.0, 2.02, 2.08, 2.18, 2.25, 2.1, 2.12], "Zn41–O191": [2.29, 2.28, 2.2, 2.16, 2.44, 3.14, 3.26], "Zn41–O261": [3.43, 3.18, 2.86, 2.67, 2.58, 2.07, 2.23], "Zn55–O82": [3.2, 2.98, 3.05, 3.17, 3.29, 2.84, 2.14], "O84–H263": [3.24, 2.85, 2.21, 1.25, 0.97, 1.02, 1.03], "Hf146–O239": [3.12, 3.14, 3.11, 2.92, 2.16, 2.13, 2.12], "Hf161–O213": [2.48, 2.54, 2.51, 2.45, 2.46, 2.54, 3.23], "Hf177–O239": [2.25, 2.24, 2.24, 2.29, 2.78, 2.82, 2.86], "O261–H263": [0.99, 0.97, 0.97, 1.27, 2.27, 3.1, 3.66]}}}, "hydrogen's_vibrations_in_r²SCAN": {"moving_atoms_with_all_others_held": ["H263"], "harmonic_modes_per_cm": {"start": [837, 1183, 3051], "top": ["1193i", 1307, 1512], "end": [1066, 1297, 2432]}, "zero_point_energy_to_add_eV": {"barrier": {"H": -0.14, "D": -0.099}, "reverse_barrier": {"H": -0.122, "D": -0.087}, "reaction_energy": {"H": -0.017, "D": -0.012}}}, "rates": {"about": "Estimates as (kT/h) exp(−barrier/kT), with any zero-point term above, and with no entropy or tunnelling. They are for atoms that already lie as at that end, so the supply of a reactant isn't in them. A barrier under 0.15 eV has none, nor has a path with no top between its ends, or an end that is held or that lies over a dip. The isotope ratio is from the harmonic partition functions of the modes above. An error of 0.1 eV is a factor of 18 at 125 °C, and of 6 at 400 °C.", "forward at 125 °C": {"log10_per_second": {"HSE06": -3.3, "HISS": -5.1, "r²SCAN": -2.8, "r²SCAN+rVV10": -2.4, "RPBE": 0.1}, "spread_in_decades": 5.2, "rate_over_that_with_D_for_every_moving_H": 3.5}, "forward at 400 °C": {"log10_per_second": {"HSE06": 3.6, "HISS": 2.5, "r²SCAN": 3.9, "r²SCAN+rVV10": 4.1, "RPBE": 5.6}, "spread_in_decades": 3.1, "rate_over_that_with_D_for_every_moving_H": 2.2}, "reverse at 125 °C": {"log10_per_second": {"HSE06": -6.4, "HISS": -9.3, "r²SCAN": -4.8, "r²SCAN+rVV10": -4.4, "RPBE": -0.6}, "spread_in_decades": 8.7, "rate_over_that_with_D_for_every_moving_H": 2.9}, "reverse at 400 °C": {"log10_per_second": {"HSE06": 1.7, "HISS": 0.0, "r²SCAN": 2.7, "r²SCAN+rVV10": 2.9, "RPBE": 5.2}, "spread_in_decades": 5.2, "rate_over_that_with_D_for_every_moving_H": 2.0}}, "electrons_in_HSE06": {"gap of amorphous InGaZnO₄, eV": 2.62, "start": {"iao_charges": {"O261": -0.71, "H262": 0.36, "H263": 0.36, "Zn41": 1.5, "O84": -0.91}}, "top": {"iao_charges": {"O261": -0.77, "H262": 0.36, "H263": 0.33, "Zn41": 1.51, "O84": -0.94}}, "end": {"iao_charges": {"O261": -0.87, "H262": 0.37, "H263": 0.35, "Zn41": 1.51, "O84": -0.88}}}, "ends_in_HSE06": {"start": [{"atom": "O261", "bonds_angstrom": {"H263": 0.993, "H262": 1.034, "Hf161": 2.126}, "bond_angles_degrees": [96.3, 119.9, 142.4]}, {"atom": "H262", "bonds_angstrom": {"O261": 1.034}}, {"atom": "H263", "bonds_angstrom": {"O261": 0.993}}, {"atom": "Zn41", "bonds_angstrom": {"O85": 1.849, "O76": 1.893, "O84": 2.003}, "bond_angles_degrees": [94.6, 101.5, 146.4]}, {"atom": "O84", "bonds_angstrom": {"Zn41": 2.003, "Hf146": 2.028, "Hf143": 2.034}, "bond_angles_degrees": [107.4, 118.7, 133.6]}], "end": [{"atom": "O261", "bonds_angstrom": {"H262": 0.992, "Hf161": 2.079, "Zn41": 2.167}, "bond_angles_degrees": [105.4, 116.2, 123.0]}, {"atom": "H262", "bonds_angstrom": {"O261": 0.992}}, {"atom": "H263", "bonds_angstrom": {"O84": 1.021}}, {"atom": "Zn41", "bonds_angstrom": {"O85": 1.878, "O76": 1.93, "O84": 2.118, "O261": 2.167}, "bond_angles_degrees": [89.4, 89.9, 105.8, 111.6, 119.8, 140.8]}, {"atom": "O84", "bonds_angstrom": {"H263": 1.021, "Zn41": 2.118, "Hf143": 2.213, "Hf146": 2.259}, "bond_angles_degrees": [92.1, 98.8, 102.7, 104.6, 112.3, 137.9]}]}, "near_atoms_in_HSE06_angstrom": {"start": {"H263": [0.1, 0.89, -1.22], "O261": [0.61, 1.74, -1.31], "O84": [-0.55, -1.58, 0.77], "H262": [0.29, 1.98, -2.26], "Zn41": [0.21, -1.64, -1.08], "Zn55": [-2.12, 0.52, -0.42], "O229": [0.83, 1.08, 1.32], "O76": [-0.92, -0.28, -1.75], "Hf146": [0.55, -0.74, 2.25], "O136": [-1.94, 0.95, 1.5], "Hf161": [2.1, 2.23, 0.14], "O85": [1.95, -2.18, -0.75], "Hf143": [-2.29, -2.64, 0.75], "Hf173": [-0.76, 2.46, 2.05], "O182": [-3.42, -0.94, 0.21], "O213": [3.13, 0.64, -1.58], "O210": [0.4, 3.54, 0.72], "Ga19": [-0.38, -0.03, -3.56], "O104": [-0.44, 1.83, -3.45], "O251": [1.2, -1.05, -3.49], "O198": [-0.19, -2.35, 3.41], "O130": [-1.03, -4.26, 0.17], "O129": [-2.87, -1.91, 2.61], "O191": [-0.74, -3.05, -2.66], "Hf171": [-3.96, -0.03, 2.18], "O239": [2.69, 0.63, 4.04], "O114": [2.76, 3.4, -1.63], "In28": [-2.01, 3.09, -3.04], "In33": [3.1, 1.91, -3.14], "O82": [-4.85, 0.16, -1.94], "O209": [1.85, 3.12, -4.2], "Zn59": [0.21, 2.6, -5.17], "Hf177": [4.4, 1.64, 5.11]}, "top, those over 0.1 Å from the start": {"H263": [0.0, 0.0, 0.0], "O261": [0.43, 0.91, -0.69], "O84": [-0.38, -1.06, 0.66], "H262": [0.1, 1.09, -1.59], "Zn41": [0.18, -1.62, -1.35], "O229": [0.87, 1.25, 1.63], "O76": [-1.37, -0.58, -1.95], "Hf146": [0.83, -0.6, 2.49], "O136": [-2.04, 1.1, 1.49], "Hf161": [1.99, 2.16, 0.15], "O85": [1.88, -2.2, -0.84], "Hf143": [-2.17, -2.44, 0.72], "O210": [0.3, 3.54, 0.63], "Ga19": [-0.52, -0.06, -3.57], "O104": [-0.3, 1.75, -3.19], "O251": [1.09, -1.08, -3.47], "O198": [-0.1, -2.24, 3.36], "O130": [-0.9, -4.06, 0.17], "O129": [-2.75, -1.81, 2.6], "O191": [-0.72, -3.12, -2.74], "O239": [2.34, 0.31, 3.83], "O114": [2.6, 3.32, -1.63], "In28": [-1.89, 3.03, -2.98], "Zn59": [0.23, 2.53, -5.07], "Hf177": [4.57, 1.64, 5.12]}, "end, those over 0.1 Å from the start": {"H263": [-1.1, -0.27, 1.11], "O261": [1.15, 1.18, -1.33], "O84": [-0.57, -1.14, 1.01], "H262": [0.45, 1.52, -1.94], "Zn41": [0.5, -0.82, -0.8], "Zn55": [-2.45, 0.57, -0.71], "O229": [0.75, 1.16, 1.45], "O76": [-1.18, -0.52, -1.71], "Hf146": [0.88, -0.55, 2.63], "O136": [-2.0, 0.97, 1.42], "Hf161": [1.97, 2.31, 0.21], "O85": [1.94, -2.03, -0.76], "Hf143": [-2.26, -2.54, 0.75], "O182": [-3.46, -0.96, 0.36], "O213": [3.74, 0.48, -1.78], "O210": [0.28, 3.57, 0.67], "Ga19": [-0.48, -0.13, -3.4], "O104": [-0.44, 1.72, -3.29], "O198": [-0.05, -2.2, 3.49], "O130": [-0.93, -4.06, 0.17], "O129": [-2.79, -1.91, 2.68], "O191": [-0.79, -3.12, -2.86], "O239": [2.36, 0.36, 3.85], "In33": [3.02, 1.88, -3.01], "O82": [-4.26, 0.29, -1.83], "Zn59": [0.21, 2.49, -5.06], "Hf177": [4.56, 1.64, 5.13]}}, "other_routes_in_r²SCAN": ["Its top lies 0.23 eV under the given one's, and in it O76–H263 also breaks, O261–H263 doesn't change as named, O136–H263 also forms and O84–H263 doesn't change as named."], "run_times": ["r²SCAN relaxation in our DFT code (260 atoms): 120 s on 16 vCPUs (AMD EPYC).", "r²SCAN single point with a search for lower states in our DFT code, 4 runs (260 to 263 atoms): 162 to 404 s each on 32 vCPUs (AMD EPYC, Intel Xeon).", "sketches of the reaction's routes from a model of springs: 6 s on 2 vCPUs (AMD EPYC).", "searches for saddles and their ends with a learned potential, and not DFT (263 atoms): 58 s on one shared H100.", "r²SCAN single point in our DFT code, 2 runs (263 atoms): 115 to 124 s each on 16 vCPUs (Intel Xeon).", "r²SCAN relaxation of a reaction's end in our DFT code, 4 runs (263 atoms): 211 to 351 s each on 16 vCPUs (AMD EPYC, Intel Xeon).", "r²SCAN elastic band in our DFT code, 2 runs (263 atoms): 863 to 1,254 s each on 32 vCPUs (Intel Xeon).", "HSE06 relaxation in our DFT code (260 atoms): 395 s on 32 vCPUs (AMD EPYC).", "HSE06 single point with a search for lower states in our DFT code (260 atoms): 70 s on one H100.", "HSE06 relaxation of a reaction's end in our DFT code, 2 runs (263 atoms): 27 to 32 s each on one H200.", "HSE06 elastic band in our DFT code (263 atoms): 140 s on one H200.", "HSE06 single point with a search for lower states in our DFT code, 3 runs (263 atoms): 65 to 75 s each on one H200.", "HISS single point with a search for lower states in our DFT code, 4 runs (260 to 263 atoms): 90 to 104 s each on one H200.", "RPBE single point with a search for lower states in our DFT code, 4 runs (260 to 263 atoms): 96 to 214 s each on 32 vCPUs (AMD EPYC, Intel Xeon).", "r²SCAN+rVV10 single point with a search for lower states in our DFT code, 4 runs (260 to 263 atoms): 98 to 205 s each on 32 vCPUs (AMD EPYC, Intel Xeon).", "r²SCAN displacements of hydrogen in our DFT code, 3 runs (263 atoms): 277 to 445 s each on 16 vCPUs (AMD EPYC, Intel Xeon)."]}